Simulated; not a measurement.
{"formula": "Ba2ZrS4", "space_group": "I4/mmm", "property": "point defect", "of": {"defect": "La on Ba's site"}, "method": {"name": "r²SCAN+rVV10 supercell at one k-point, searched from several starting structures in PBEsol, corrected for its size, and set against HSE06's band edges", "program": "VASP 6.6.1, with our DFT code for the band edges and the permittivity, and pydefect 0.10.1 for the correction", "known_error": "Twenty donors' levels were 0.15 eV from measured ones on average, but the seven deeper than 0.1 eV were 0.4 off and the worst 1.4; formation energies were 0.5 eV off for Schottky and Frenkel pairs, nearly all in halides, and a like calculation of neutral oxygen vacancies was 0.8 eV off."}, "notes": ["Charges from +1 to −1 were calculated, in a supercell of 56 atoms whose images lie 9.9 Å apart. There, at one mean-value k-point, away from Γ, VASP relaxed eleven defect structures with PBEsol, and then, with r²SCAN+rVV10, the best at each charge that the defect held. A relaxation stops, often at its first step in the second functional, once it is predicted to gain under 4 meV more in the first or 8 meV in the second, and that gain is counted. One that runs out of steps may have up to 50 meV left. The size correction (after Kumagai and Oba) uses a static permittivity of 17 to 47 by axis.", "Only the nearest neighbours are listed, so longer bonds may be left out."], "caution": "Some of these results are doubtful; see the notes after them.", "values": {"stable_charges": null, "transition_levels": null, "formation_energy_with_fermi_level_at_valence_band_top_eV": null, "formation_energy_with_fermi_level_in_mid_gap_eV": null}, "structure": {"cell": {"a": 4.959, "c": 15.761}, "sites": [["Ba", "4e", 0, 0, 0.3582], ["Zr", "2a", 0, 0, 0], ["S", "4c", 0, 0.5, 0], ["S", "4e", 0, 0, 0.1636]], "relaxed_in": "r²SCAN+rVV10", "starting_structure": "a calculated one from the Materials Project"}, "ground_state": {"method": "r²SCAN+rVV10", "program": "our DFT code", "energy_above_hull_meV_per_atom": 0, "magnetic_order": "none"}, "notes_on_the_results": {"notes": ["The band edges are HSE06's, by our DFT code, 1.4 eV apart. Aligned by the mean electrostatic potential, HSE06's valence-band top lies 0.35 eV below r²SCAN+rVV10's, and its conduction-band bottom 0.12 eV above r²SCAN+rVV10's, whose gap is 0.89 eV with the supercell's settings. Unless it is said below, a deep level stays put while those edges move, so its depth changes by that edge's shift.", "The defect's levels aren't settled, since the perfect crystal itself gains by the distortion that the defect sets off.", "What follows is what came out all the same, and none of it is settled. Started from the distortion around one of the defect's states, the perfect supercell falls by 0.11 eV in PBEsol, and each state's energy may hold a gain of that kind. As the Fermi level rises through the gap, the defect's charge goes from +1 to 0. (+1/0) is shallow: no deeper state of its electron was found, and a hydrogen-like model with a calculated band mass of 0.29 free-electron masses binds it by under 0.01 eV.", "At a charge of +1, it has 7 S at 2.91 to 3.29 Å, where Ba had 9 S at 3.07 to 3.52 Å (of which 2 S are now 3.93 to 4.00 Å away), and lies 0.3 Å off the site.", "Formation energy, not settled: −0.79 eV with the Fermi level in mid-gap (−1.47 eV at the valence-band top and −0.12 eV at the conduction-band bottom), under the conditions of growth that favour the defect most, with chemical potentials, counted from the elements at 0 K, of −3.32 eV for La and −2.89 eV for Ba, in equilibrium with solid BaLa₂S₄ from the Materials Project, solid Ba₃Zr₂S₆ (structure by analogy) and solid La₂ZrS₅ from the Materials Project. Where the energy is below zero, the defect would form until it had moved the Fermi level.", "Where La has a partly filled d or f shell, its levels are less sure, since r²SCAN misplaces such a shell. At a charge of −1 the extra electrons spread widely from each of the search's usual starting structures that settled in PBEsol, whose conduction band lies too low. So four distorted starting structures were relaxed again at a k-point where that band lies 0.94 eV higher. None gave a settled structure with those electrons localised in the gap. A DX centre isn't ruled out.", "The remaining notes are on the crystal's structure and ground state.", "At its size, the gap in r²SCAN+rVV10 is typically 20 to 40% too narrow, by our tests, and can be under half the real one."]}, "run_times": {"this_property": ["Our DFT code, r²SCAN single point, 2 runs (7 atoms): 6 s (75 k-points) and 11 s (243 k-points) on 4 vCPUs (AMD EPYC).", "Our DFT code, r²SCAN single point with band energies, 3 runs (7 atoms, 147 k-points): from 7 s (bands at 4 k-points) to 12 s (bands at 66 k-points) on 4 vCPUs (AMD EPYC), summing to 28 s.", "Our DFT code, HSE06 single point with band energies (7 atoms, 72 k-points, bands at 1 k-point): 32 s on 16 vCPUs (AMD EPYC).", "Our DFT code, r²SCAN DFPT Γ-point phonons, permittivity and Born charges with their ground state (7 atoms, 147 k-points, 1,176-point k-mesh for the density and further k-points of its own for the field's response): 52 s on 16 vCPUs (AMD EPYC).", "Our DFT code, r²SCAN DFPT Γ-point phonons with their ground state (7 atoms, 512 k-points): 44 s on 16 vCPUs (AMD EPYC).", "pydefect, finite-size charge corrections, 14 runs: 2 to 3 s each on 4 vCPUs (AMD EPYC), summing to 40 s.", "Its runs, timed or not, include those on the perfect crystal, and any on an element, but not those behind its hull of competing phases."]}}